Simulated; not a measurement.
{"formula": "MgCdTeSe", "space_group": "R3m", "property": "point defect", "of": {"defect": "Te on Se's site"}, "method": {"name": "HSE06 supercell at one k-point, with the atoms held where r²SCAN+rVV10 left them after a search in PBEsol, and corrected for its size", "program": "VASP 6.6.1, with our DFT code for the band gap and the permittivities, and pydefect 0.10.1 for the correction"}, "notes": ["Charges from +2 to −2 were calculated, in a supercell of 48 atoms whose images lie 11.7 Å apart. There, at one mean-value k-point, away from Γ, VASP relaxed 15 defect structures with PBEsol, and then, with r²SCAN+rVV10, the best at each charge that the defect held. A relaxation stops, often at its first step in the second functional, once it is predicted to gain under 4 meV more in the first or 8 meV in the second, and that gain is counted. One that runs out of steps may have up to 50 meV left. The size correction (after Kumagai and Oba) uses a static permittivity of 8.5.", "An electron that might trap itself beside it wasn't sought. Only the nearest neighbours are listed, so longer bonds may be left out.", "The remaining notes are on the crystal's structure and ground state.", "The gap in r²SCAN+rVV10 is typically 20 to 30% too narrow, by our tests.", "With spin–orbit coupling a gap in r²SCAN+rVV10 is usually too narrow, so it needn't be nearer the real one than the gap without."], "structure": {"cell": {"a": 4.409, "c": 21.656}, "sites": [["Mg", "3a", 0, 0, 0], ["Cd", "3a", 0, 0, 0.4864], ["Te", "3a", 0, 0, 0.8709], ["Se", "3a", 0, 0, 0.364]], "relaxed_in": "r²SCAN+rVV10", "starting_structure": "a calculated one from the Alexandria database"}, "values": {"host_band_gap_eV": 1.83, "stable_charges": [0], "transition_levels": []}, "ground_state": {"method": "r²SCAN+rVV10", "program": "our DFT code", "energy_above_hull_meV_per_atom": 72, "magnetic_order": "none"}, "notes_on_the_results": {"notes": ["VASP then ran HSE06 on one of the defect's structures and on the perfect cell, with the atoms held. Those are the states that were stable in r²SCAN or might become so, and the hybrid hasn't tested any other charge. The valence-band top is the perfect cell's highest level, moved by r²SCAN's step from its k-point to the true top, and the gap of 1.8 eV is HSE06's by our DFT code. These values leave out spin–orbit coupling, which narrows the ground state's gap by 0.26 eV.", "The defect is neutral at every Fermi level, with no level found in the gap. No positive state was found to be stable in the gap. No negative state was found to be stable in the gap.", "Counting from the valence-band top, the study from r²SCAN+rVV10's energies, in the same gap, has no level in the gap.", "At a charge of 0, it has 1 Cd at 2.79 Å and 3 Mg at 2.80 Å, where Se had 3 Mg at 2.63 Å and 1 Cd at 2.65 Å."], "on_the_method": {"known_error": "This sort of defect wasn't checked systematically, but donors' levels deeper than 0.1 eV were 0.3 eV from measured ones on average, and anion vacancies' 0.5 eV."}}, "run_times": {"this_property": ["Our DFT code, r²SCAN single point, 2 runs (4 atoms): 7 s (108 k-points) and 10 s (338 k-points) on 4 vCPUs (AMD EPYC).", "Our DFT code, r²SCAN single point with band energies, 2 runs (4 atoms, 108 k-points): 6 s (bands at 3 k-points) and 11 s (bands at 68 k-points) on 4 vCPUs (AMD EPYC).", "Our DFT code, HSE06 single point (4 atoms, 108 k-points): 18 s on 16 vCPUs (AMD EPYC).", "Our DFT code, r²SCAN single point with band energies (4 atoms, 196 k-points, bands at 4 k-points): 11 s on 4 vCPUs (Intel Xeon Platinum 8124M).", "Our DFT code, r²SCAN DFPT Γ-point phonons, permittivity and Born charges with their ground state (4 atoms, 108 k-points, 256-point k-mesh for the density and further k-points of its own for the field's response): 78 s on 4 vCPUs (Intel Xeon 6975P-C).", "pydefect, finite-size charge corrections, 12 runs: 2 to 3 s each on 4 vCPUs, summing to 26 s.", "Its runs, timed or not, include those on the perfect crystal, and the semilocal search for the defect's structures."]}}